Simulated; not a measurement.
{"formula": "BaSrCaWO6", "space_group": "P-1", "property": "Bader charges", "method": {"name": "r²SCAN, with Bader's analysis of the density", "program": "our DFT code", "known_error": "In our tests on over 100 crystals, our DFT code's and VASP's mean charges of an element differed by 0.01 e in the median, and by about 0.3 e at most, in perchlorates, where our DFT code's match a calculation with all the electrons."}, "notes": ["A Bader charge is not an oxidation state: in a salt it's usually smaller, and in an alloy it also counts how the atoms share the space.", "Our own script averages the atoms' charges, and gives any maximum of the density on a bond between two like atoms of a non-metal or metalloid to those atoms.", "The values leave out spin–orbit coupling.", "The remaining notes are on the crystal's structure and ground state.", "In a wide-gap oxide of Ti, V, Nb, Ta, Mo or W, the gap in r²SCAN is typically 0 to 15% below the measured edge of absorption, by our tests."], "structure": {"cell": {"a": 5.884, "b": 5.885, "c": 8.31, "alpha": 90.38, "beta": 90.29, "gamma": 89.8}, "sites": [["Ba", "2i", 0.004, 0.5146, 0.7498], ["Sr", "2i", 0.498, 0.0227, 0.7505], ["Ca", "1a", 0, 0, 0], ["Ca", "1h", 0.5, 0.5, 0.5], ["W", "1b", 0, 0, 0.5], ["W", "1e", 0.5, 0.5, 0], ["O", "2i", 0.0675, -0.0166, 0.2731], ["O", "2i", 0.2053, 0.2516, 0.5217], ["O", "2i", 0.2432, 0.3003, 0.985], ["O", "2i", 0.2518, 0.7982, 0.5439], ["O", "2i", 0.3077, 0.7606, 0.9581], ["O", "2i", 0.4515, 0.5401, 0.2274]], "relaxed_in": "r²SCAN", "starting_structure": "a calculated one from the Materials Project"}, "values": {"mean_charges_e": {"Ba": 1.59, "Sr": 1.65, "Ca": 1.57, "W": 3.14, "O": -1.32}, "mean_basin_volumes_Å3": {"Ba": 22.2, "Sr": 17.4, "Ca": 11.0, "W": 8.5, "O": 14.1}}, "ground_state": {"method": "r²SCAN", "program": "our DFT code", "energy_above_hull_meV_per_atom": 14, "magnetic_order": "none"}, "run_times": {"this_property": ["Our DFT code, r²SCAN single point with Bader charges (20 atoms, 150 k-points): 19 s on 16 vCPUs (AMD EPYC)."]}}